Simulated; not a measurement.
{"formula": "HfGeO4", "space_group": "I4_1/a", "property": "point defect", "of": {"defect": "Hf on Ge's site"}, "method": {"name": "r²SCAN supercell at one k-point, searched from several starting structures in PBEsol, relaxed in VASP, given its energies by single points in our DFT code, corrected for its size, and set against HSE06's band edges, with VASP's changes of energy in a larger supercell of 192 atoms", "program": "VASP 6.6.1 for the supercells' structures, with our DFT code for their energies, our DFT code for the band edges and the permittivity, and pydefect 0.10.1 for the correction", "known_error": "This sort of defect wasn't checked systematically, but donors' levels deeper than 0.1 eV were 0.4 eV from measured ones on average, and anion vacancies' 0.6 eV; formation energies were 0.5 eV off for Schottky and Frenkel pairs, nearly all in halides, and a like calculation of neutral oxygen vacancies was 0.8 eV off; those tests had no larger supercell. All those tests but the oxygen vacancies' had VASP's energies for the supercells, and not our DFT code's. The cells weren't relaxed again in our DFT code, which would usually change the energies only slightly."}, "notes": ["Charges from +4 to −2 were calculated, in a supercell of 96 atoms whose images lie 9.7 Å apart. There, at one mean-value k-point, away from Γ, VASP relaxed 26 defect structures with PBEsol, and then, with r²SCAN, the best at each charge that the defect held. A relaxation stops, often at its first step in the second functional, once it is predicted to gain under 4 meV more in the first or 8 meV in the second, and that gain is counted. One that runs out of steps may have up to 50 meV left. The size correction (after Kumagai and Oba) uses a static permittivity of 13.9 to 17.3 by axis.", "O₂ is taken as no richer than at 1000 K and 1 bar, and all else is at 0 K.", "The remaining notes are on the crystal's structure and ground state.", "The gap in r²SCAN is typically 20 to 30% too narrow, by our tests."], "caution": "Some of these results are doubtful; see the notes after them.", "structure": {"origin_choice": 2, "cell": {"a": 4.854, "c": 10.52}, "sites": [["Hf", "4a", 0, 0.25, 0.125], ["Ge", "4b", 0, 0.25, 0.625], ["O", "16f", 0.1725, 0.0183, 0.2933]], "relaxed_in": "r²SCAN", "starting_structure": "a measured one from the Crystallography Open Database"}, "values": {"host_band_gap_eV": 6.21, "stable_charges": [0], "further_charges_may_be_stable": true, "transition_levels": [], "formation_energy_with_fermi_level_at_valence_band_top_eV": {"0": 0.65}, "formation_energy_with_fermi_level_in_mid_gap_eV": 0.65, "growth_for_these_energies": {"favours_the_defect": "most", "chemical_potentials_from_elements_at_0_K_eV": {"Hf": -5.84, "Ge": 0.0}, "in_equilibrium_with": ["solid HfO₂ from the Materials Project"]}, "opposite_growth": {"chemical_potentials_from_elements_at_0_K_eV": {"Hf": -6.06, "Ge": 0.0}, "in_equilibrium_with": ["solid GeO₂ from the Materials Project"], "adds_to_formation_energy_eV": 0.22}}, "ground_state": {"method": "r²SCAN", "program": "our DFT code", "energy_above_hull_meV_per_atom": 0, "magnetic_order": "none"}, "notes_on_the_results": {"notes": ["Aligned by the mean electrostatic potential, HSE06's valence-band top lies 0.79 eV below r²SCAN's, and its conduction-band bottom 0.44 eV above r²SCAN's, whose gap is 4.99 eV with the supercell's settings. These values leave out spin–orbit coupling, which hardly changes the ground state's gap. Unless it is said below, a deep level stays put while those edges move, so its depth changes by that edge's shift.", "The formation energies and levels are from single points in our DFT code with r²SCAN, at the same k-point, on the structures that VASP relaxed: the perfect cell's and the defect's at charges of +4, +3, +2, +1, 0, −1 and −2, and also as the trapped hole distorts it. The elements' energies are our DFT code's too, as the chemical potentials are. The structures, the spins, the orbitals that decide which states count, the changes in the larger supercell and the relaxation that follows a capture are VASP's. So are r²SCAN's own gap and band edges above, and the energy by which the perfect crystal traps a carrier, which therefore compares only roughly with the energies here.", "With r²SCAN, VASP also relaxed the states that are stable or nearly so in a larger supercell, of 192 atoms whose images lie 13.7 Å apart, and corrected them likewise. That changed their energies by +0.13 eV at +2, +0.05 eV at +1 with the hole trapped, 0.00 eV at 0, +0.01 eV at −1 and +0.01 eV at −2. The results include those changes, while the structures, the relaxation that follows a capture and any other state's energy are the first cell's. Counting from the valence-band top, the first cell alone gave (+1/0) at 0.58 eV; (0/−2) at 5.53 eV. Not all of that is settled.", "At a charge of 0, it has 4 O at 1.97 Å, where Ge had 4 O at 1.77 Å. At a charge of −2, it has 5 O at 1.96 to 2.30 Å, where Ge had 4 O at 1.77 Å. At a charge of +1 the defect has the localised hole. 52% of its orbital is on one O, with 26% in all on two more O nearby. The first O's 3 bonds to Hf, of 1.97 to 2.15 Å, lengthen by between 0.06 and 0.09 Å. Farther out, one O at 2.52 Å moves most, by 0.14 Å inwards.", "At a charge of +2 it or the atoms near it can rearrange, but the best such structure that was found misses being stable by 0.15 eV where it comes nearest: it has 5 O at 1.94 to 2.19 Å, where Ge had 4 O at 1.77 Å, and lies 0.3 Å off the site, and one O atom has moved 1.3 Å off its site, and two O have formed a bond of 1.49 Å.", "The following capture's numbers are only for information, and aren't settled, since the energy of one of its two charges isn't. At a charge of −2 the defect can capture a hole from the valence-band top, which frees 5.16 eV. The atoms then move, by 2.2 amu^½ Å in mass-weighted distance, and give 1.24 eV to phonons, so the emission peaks at 3.92 eV. Of that relaxation, 0.22 eV is the correction for the cell's size, mostly for the ions' polarisation beyond it. The motion and its forces are only those within the cell. By the forces that set off that motion, the phonons' mean energy is 69 meV, and so the Huang–Rhys factor is 18. That makes the band 0.69 eV wide at half its height in the cold, and 0.74 eV at 300 K. The two states' parabolas cross 3.1 eV up, which is the classical barrier to capture without light. Any error in HSE06's gap passes into these energies. This capture is at the level (−1/−2), 5.16 eV above the valence-band top and 1.05 eV below the conduction-band bottom. That isn't among the levels above, since the state at a charge of −1 misses being stable by 0.37 eV where it comes nearest. In that state, with one unpaired electron and 34% of the atoms' spin on one Ge, it has 4 O at 1.97 Å, where Ge had 4 O at 1.77 Å.", "At a charge of +4 at least one starting structure didn't settle, or rearranged the whole cell, and is left out. Where Hf has a partly filled d or f shell, its levels are less sure, since r²SCAN misplaces such a shell.", "At a charge of −2, but for the move of the conduction-band bottom to HSE06's, electrons are bound hardly more deeply than in the perfect crystal, if at all, and may lie on the host. So that charge isn't counted. A hole traps itself beside it by 0.56 eV, and in the perfect crystal by 0.50 eV, both by VASP, so the defect hardly binds it, and the energy and levels at a charge of +1 aren't counted. Whether a charge more negative than 0 is stable isn't known, since that turns on an energy that this method can't give.", "These numbers aren't settled, and are only for information. With the Fermi level at the valence-band top, the formation energy came out at 0.26 eV at a charge of +2, 0.11 eV at +1, 6.55 eV at −1 and 11.71 eV at −2. A localised carrier's energy is from an orbital of the distorted cell without it, and moves with its band edge from r²SCAN to HSE06. Counted from the valence-band top, the runs put the level (+1/0) at 0.54 eV and the level (0/−2) at 5.53 eV.", "Each charge's spin was chosen at a k-point that splits degenerate levels, and in PBEsol unless another came close there, so a higher one may be the true one. An electron that might trap itself beside it wasn't sought. Only the nearest neighbours are listed, so longer bonds may be left out. HSE06 often makes so wide a gap too narrow, by a few tenths of an eV or, in the widest, by over 2 eV, so levels may lie further from one edge or both than is given, and one just inside the true gap may be missed. The edges' error also passes into the formation energies of charged states, and of those with a shallow or localised carrier."]}, "run_times": {"this_property": ["Our DFT code, r²SCAN single point, 10 runs: from 5 s (12 atoms, 75 k-points) to 4.0 min (96 atoms, 1 k-point, spin-polarised, charged cell) on 4 vCPUs (Intel Xeon), summing to 20 min.", "Our DFT code, HSE06 single point with band energies (12 atoms, 4×4×4 k-mesh, bands at 2 k-points): 31 s on 16 vCPUs (AMD EPYC).", "Our DFT code, r²SCAN single point with band energies (12 atoms, 147 k-points, bands at 4 k-points): 5 s on 4 vCPUs (Intel Xeon 6975P-C).", "Our DFT code, r²SCAN DFPT Γ-point phonons, permittivity and Born charges with their ground state (12 atoms, 75 k-points, further k-points of its own for the field's response): 48 s on 4 vCPUs (Intel Xeon 6975P-C).", "pydefect, finite-size charge corrections, 37 runs: 1 to 6 s each on 4 vCPUs, summing to 1.8 min.", "Our DFT code, r²SCAN single point with band energies (12 atoms, 147 k-points, bands at 18 k-points): 19 s on 4 vCPUs (Intel Xeon).", "Its runs, timed or not, include those on the perfect crystal, and any on an element, but not those behind its hull of competing phases."]}}